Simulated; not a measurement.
{"formula": "C8H6CdCl2N4", "space_group": "Cmcm", "property": "Bader charges", "method": {"name": "r²SCAN+rVV10, with Bader's analysis of the density", "program": "our DFT code", "known_error": "In our tests on over 100 crystals, our DFT code's and VASP's mean charges of an element differed by 0.01 e in the median, and by about 0.3 e at most, in perchlorates, where our DFT code's match a calculation with all the electrons."}, "notes": ["Sites are numbered by element in the order of the structure's list, and are given only where an element's atoms differ by 0.05 e or more.", "A Bader charge is not an oxidation state: in a salt it's usually smaller, and in an alloy it also counts how the atoms share the space.", "Our own script averages the atoms' charges, and gives any maximum of the density on a bond between two like atoms of a non-metal or metalloid to those atoms.", "The remaining notes are on the crystal's structure and ground state.", "The gap in r²SCAN+rVV10 is typically 20 to 30% too narrow, by our tests."], "structure": {"cell": {"a": 11.688, "b": 11.552, "c": 7.421}, "sites": [["Cd", "4c", 0, 0.0103, 0.25], ["C", "8g", 0.063, 0.4893, 0.25], ["C", "8g", 0.1269, 0.3881, 0.25], ["C", "8g", 0.1262, 0.5929, 0.25], ["C", "8g", 0.2452, 0.3984, 0.25], ["N", "8g", 0.2015, 0, 0.25], ["N", "8g", 0.2394, 0.5982, 0.25], ["H", "8g", 0.0844, 0.6766, 0.25], ["H", "8g", 0.0894, 0.3025, 0.25], ["H", "8g", 0.2003, 0.8229, 0.25], ["Cl", "8f", 0, 0.161, 0.5091]], "relaxed_in": "r²SCAN+rVV10", "starting_structure": "a measured one from the Crystallography Open Database"}, "values": {"mean_charges_e": {"Cd": 1.24, "C": 0.27, "N": -0.71, "H": 0.13, "Cl": -0.68}, "charges_of_unlike_sites_e": {"C1": -0.02, "C2": -0.01, "C3": 0.56, "C4": 0.56, "N1": -0.75, "N2": -0.67}, "mean_basin_volumes_Å3": {"Cd": 15.4, "C": 10.6, "N": 14.2, "H": 5.0, "Cl": 30.1}}, "ground_state": {"method": "r²SCAN+rVV10", "program": "our DFT code", "energy_above_hull_meV_per_atom": 308, "magnetic_order": "none"}, "run_times": {"this_property": ["Our DFT code, r²SCAN+rVV10 single point with Bader charges (42 atoms, 96 k-points): 21 s on 16 vCPUs (AMD EPYC)."]}}